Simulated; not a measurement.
{"title": "Co-reactant's ligand exchange, on α-cristobalite SiO₂(101) with 4.9 single silanols per nm²: first AlMe₂Cl monomer binds at O–H and loses Me as CH₄; and in this step N₂H₄ replaces the grafted group's Me with NHNH₂, releasing CH₄", "sort": "co-reactant's ligand exchange", "process": "Steps of this sort occur in a co-reactant's half-cycle of atomic layer deposition. These molecules and this surface are one of many combinations that were calculated for comparison, and need not be a working process.", "equation": "O–AlMeCl* + N₂H₄ → O–AlCl(NHNH₂)* + CH₄", "notation": "A star marks what is bound to the surface. The atoms before a grafted atom count the surface's hydrogens that its ligands have taken, and it may be bonded to more. Me is methyl.", "surface": "α-cristobalite SiO₂(101) with 4.9 single silanols per nm², carrying the product of O–H* + AlMe₂Cl → O–AlMeCl* + CH₄. Its Al atom is bonded to one O and one OH of the face's own", "molecules": ["AlMe₂Cl, chlorodimethylaluminium (DMAC)", "N₂H₄, hydrazine", "CH₄, methane"], "series": [{"series": "on several surfaces: first AlMe₂Cl monomer binds at X–H and loses Me as CH₄; and in this step N₂H₄ replaces the grafted group's Me with NHNH₂, releasing CH₄", "what_changes": "the surface", "here": "α-cristobalite SiO₂(101) with 4.9 single silanols per nm²"}, {"series": "on α-cristobalite SiO₂(101) with 4.9 single silanols per nm²: first a precursor of Al binds at O–H and loses Me as CH₄; and in this step N₂H₄ replaces the grafted group's Me with NHNH₂, releasing CH₄", "what_changes": "the rest of the precursor", "here": "AlMe₂Cl monomer"}, {"series": "on α-cristobalite SiO₂(101) with 4.9 single silanols per nm²: first AlMe₂Cl monomer binds at O–H and loses Me as CH₄; and in this step HY replaces the grafted group's Me with Y, releasing CH₄", "what_changes": "the molecule HY", "here": "N₂H₄"}], "method": {"slab": "The slab was cut from the bulk crystal, with two sheets of tetrahedra. Its lowest layers are held at the bulk's places, and their cut bonds are capped with H. Its top was annealed with the learned potential PET-MAD-S 1.6, and r²SCAN+rVV10 then chose among several forms. The cell has r²SCAN+rVV10's own lattice constants. For this record DFT relaxed all but the 40 held atoms of the slab's 117 (AlSi₃₂CH₁₈O₆₄Cl), in a periodic cell of 12.86 by 12.86 Å at 99° (1.63 nm²) that is 25 Å high. Any DFT that went into making the slab beforehand, as for its lattice constants, was done in our DFT code, another plane-wave PAW code.", "dft": "Plane-wave PAW DFT in VASP 6.6.1, with a cutoff of 500 eV, the Γ point alone, Gaussian smearing of 0.01 eV and a dipole correction. Each gas is one molecule in a box, at the same cutoff. The PAW datasets are VASP's Al, C_GW_new, Cl_h, H_GW, N_GW_new, O_GW_new and Si, whose projectors are applied in real space on slabs. Structures were converged on r²SCAN+rVV10's own forces, to 0.03 eV/Å unless a doubt says otherwise, by our optimiser, in which a learned potential only chooses the next point. Each energy is then a single point from a fresh start, with its total moment held at a whole number. Where a closed shell on a slab had orbitals that polarise easily, or a narrow gap, a start with opposed moments was tried too, and a triplet if that won, if the gap was narrow or, in r²SCAN+rVV10, if one atom had filled and empty levels close together. A molecule with a small gap was tried at other total moments. Other methods began from r²SCAN+rVV10's moments, and on a slab kept an open shell's total. The lowest state is given, and that search can miss a lower one. The values in HSE06-D3(BJ), rev-vdW-DF2 and RPBE are such single points on r²SCAN+rVV10's structures, and not those methods' own minima or saddles. RPBE has no dispersion term, so can put a state that dispersion binds, as it does a large adsorbed molecule, far too high. Short launches in RPBE start each run, seed its spins, and print the charges of r²SCAN+rVV10's orbitals, which they then hold still. Their energies and forces, of which VASP can warn, aren't used.", "search": "Paths were searched with the potential PET-MAD (PET-MAD-S 1.6, learned from r²SCAN without spin), with D3(BJ) added. From 3 choices of reacting atoms it relaxed 266 poses with the bonds half made, tried to climb from 33 of them to saddles, and drove the bonds from 20 other starts, and found 41 paths, repeats included. The choices were of these sorts: at the grafted Al, with the molecule's hydrogen going straight to the Me; at the grafted Al, with the molecule's proton passed on by an OH bonded to one Si; at the grafted Al, with the molecule's proton passed on by an OH bonded to one Al and one Si. A second learned potential made 171 further searches for saddles and relaxed 200 poses of the adsorbed gas. 7 of the lowest paths were then tried in DFT. The record gives one that runs downhill from the gas if there is one, and otherwise the lowest, preferring those without side reactions. Each saddle has a negative curvature in DFT, and was followed down on both sides. A lower path, or another reaction altogether, may exist. Any barrier between the gas and the path's start wasn't searched for in DFT.", "clusters": "A value “on a cluster” is the slab's in HSE06-D3(BJ), plus the named method's less HSE06-D3(BJ)'s on CH16AlClN2O3Si2, which is cut from each structure around the reacting atoms, with H on its 7 cut bonds. A gas is its own cluster. Those runs are PySCF's, all-electron and scalar-relativistic (X2C), with density fitting and no counterpoise correction. The functionals are in x2c-TZVPPall with added diffuse functions, and the VV10 and rVV10 terms are evaluated on densities that were converged without them. CCSD(T) is on restricted Hartree–Fock orbitals in x2c-TZVPPall, with a frozen core, and without the empty natural orbitals that MP2 and HSE06 hardly fill. MP2 adds those orbitals and the step to x2c-QZVPPall with diffuse functions, without extrapolating. Whatever the cluster leaves out, such as most of a molecule's binding by dispersion, stays the hybrid's. As a test of the cut, the change from r²SCAN+rVV10 to HSE06-D3(BJ) in the barrier differs by 0.04 eV between cluster and slab, or 3% of that value. In six other cases, ωB97M-V's values on a cluster lay a mean 0.07 eV (6%) from its values on the whole slab in our DFT code, mostly binding more, and 0.19 eV (25%) for one adsorption.", "zero_point_terms": "They are harmonic, from the vibrations of 16 atoms at and around the reacting bonds, with all the others held. Each is for r²SCAN+rVV10's own states, and needn't suit a method whose value is between others. DFT's are from central differences of 0.03 Å, which soften the turning of an X–H, so that a free H₂'s or HF's reads up to about 200i cm⁻¹. "}, "known_errors": ["This sort of step missed our check against measurements. Against 4 measured apparent activation energies, of silanes with silica's OH and of water with Al–CH₃, with zero-point terms added, r²SCAN+rVV10 was off by 0.27 eV on average (31% of their mean size), and too low in 2. On the same structures the error was 0.26 eV (30%) in HSE06-D3(BJ), 0.28 eV (33%) in rev-vdW-DF2, 0.48 eV (56%) in RPBE. Of 5 differences over 0.3 eV between those cases, r²SCAN+rVV10 had the right sign in 3, and was off by 0.45 eV (55%) on average. One reference was measured in supercritical CO₂, and one is our slope through two measured rates. No barrier of a metal precursor, or on a nitride, was checked. As a rough test of energies, one molecule's ligand exchanges in r²SCAN+rVV10 released this share of a whole cycle's measured heat, which includes the film's condensation: 72% for Al₂O₃. These checks, and any counts of repeated searches, are from calculations in our DFT code, another code. On our DFT code's structures for 81 cases, VASP's barriers and energies differed from that code's by a mean 0.016 eV in r²SCAN+rVV10 (1.4% of their mean size), by 0.009 eV or less in HSE06-D3(BJ) and RPBE (under 1%), and by 0.031 eV in rev-vdW-DF2 (3%). In the 38 quickest of 64 cases that were repeated whole, r²SCAN+rVV10's values differed by a median 0.013 eV (1%). But three of those searches ended with another path or site, and had values up to fourfold, or 1.5 eV, apart.", "In 97 random steps of this kind, searched with one potential, a second search with twice the tries found a path more than 0.1 eV lower, or one with no barrier, in 16, where barriers averaged 0.9 eV. Three slower ones hadn't ended, and neither search can find a mechanism that wasn't among its routes.", "In our DFT code, a finer k-mesh moved barriers and reaction energies by under 0.01 eV on average (under 1%), and by 0.17 eV at most.", "Energies are electronic ones, extrapolated to no smearing, with no zero-point, thermal or entropy terms and no spin–orbit coupling. They hold for this slab and coverage, and the slab's size wasn't varied for this case."], "doubts": ["Some of these results are doubtful; see the notes after them."], "reacting_bonds": {"site_and_mechanism": "at the grafted Al, with the molecule's proton passed on by an OH bonded to one Al and one Si", "bonds_to_form": ["Al112–N118", "H120–O105", "H102–C113"], "bonds_to_break": ["N118–H120", "O105–H102", "Al112–C113"]}, "outcome": "One saddle was found on the path.", "values": [{"quantity": "barrier", "definition": "The energy of the saddle less that of the adsorbed complex. The path itself starts 0.05 eV above the latter, and no barrier between those two was calculated.", "eV": {"r²SCAN+rVV10": 1.32, "CCSD(T) on a cluster": 1.52, "HSE06-D3(BJ)": 1.39, "rev-vdW-DF2": 1.26, "RPBE": 1.31, "ωB97M-V on a cluster": 1.51}, "agreement": "The slab's 3 methods with dispersion span 0.13 eV, or 10% of r²SCAN+rVV10's value.", "zero_point_term_to_add_eV": {"r²SCAN+rVV10": -0.1}}, {"quantity": "saddle's energy from the gas", "definition": "The energy of the saddle less that of the reactants apart. It's negative where the saddle lies below the gas's level.", "eV": {"r²SCAN+rVV10": 0.01, "CCSD(T) on a cluster": 0.25, "HSE06-D3(BJ)": 0.09, "rev-vdW-DF2": 0.05, "RPBE": 0.44, "ωB97M-V on a cluster": 0.24}, "agreement": "The slab's 3 methods with dispersion agree on the sign, and span 0.08 eV.", "zero_point_term_to_add_eV": {"r²SCAN+rVV10": -0.02}}, {"quantity": "reverse barrier", "definition": "The energy of the saddle less that of the path's end.", "eV": {"r²SCAN+rVV10": 1.02, "CCSD(T) on a cluster": 1.22, "HSE06-D3(BJ)": 1.02, "rev-vdW-DF2": 0.96, "RPBE": 1.01, "ωB97M-V on a cluster": 1.18}, "agreement": "The slab's 3 methods with dispersion span 0.06 eV, or 6% of r²SCAN+rVV10's value.", "zero_point_term_to_add_eV": {"r²SCAN+rVV10": -0.02}}, {"quantity": "adsorption energy", "definition": "The energy of the adsorbed complex less that of the reactants apart. It's negative where the gas binds. The value includes a change of the surface's own, in which O105–Al112 parted. Only places near the reacting sites were searched.", "eV": {"r²SCAN+rVV10": -1.32, "CCSD(T) on a cluster": -1.27, "HSE06-D3(BJ)": -1.3, "rev-vdW-DF2": -1.21, "RPBE": -0.87, "ωB97M-V on a cluster": -1.27}, "agreement": "The slab's 3 methods with dispersion agree on the sign, and span 0.11 eV, or 8% of r²SCAN+rVV10's value. RPBE, without dispersion, has the same sign as r²SCAN+rVV10.", "zero_point_term_to_add_eV": {"r²SCAN+rVV10": 0.08}}, {"quantity": "reaction energy", "definition": "The energy of the products apart less that of the reactants apart. It's negative where the step releases energy. The surface after was relaxed from this path's end, and may not be in its lowest form.", "eV": {"r²SCAN+rVV10": -0.83, "CCSD(T) on a cluster": -0.79, "HSE06-D3(BJ)": -0.75, "rev-vdW-DF2": -0.74, "RPBE": -0.66, "ωB97M-V on a cluster": -0.76}, "agreement": "The slab's 3 methods with dispersion agree on the sign, and span 0.09 eV, or 11% of r²SCAN+rVV10's value. RPBE, without dispersion, has the same sign as r²SCAN+rVV10.", "zero_point_term_to_add_eV": {"r²SCAN+rVV10": -0.03}}, {"quantity": "reaction energy to the lowest product found", "definition": "The same equation's energy, to the lowest product of a separate search over sites and conformers, which a learned potential proposed and DFT relaxed. No path to that product was calculated. This case's series take this value. Its route or site, before it relaxed: at the grafted Al, with the molecule's proton passed on by an OH bonded to one Si. In it O97 is bonded to H120 and Si73; Al112 is bonded to O98, N118, O105 and Cl117; N118 is bonded to H121, N119 and Al112; H120 is bonded to O97.", "eV": {"r²SCAN+rVV10": -1.28, "HSE06-D3(BJ)": -1.17, "rev-vdW-DF2": -1.22, "RPBE": -0.98}, "agreement": "The slab's 3 methods with dispersion agree on the sign, and span 0.11 eV, or 9% of r²SCAN+rVV10's value. RPBE, without dispersion, has the same sign as r²SCAN+rVV10."}, {"quantity": "reaction energy before anything leaves", "definition": "The energy of the path's end less that of the reactants apart.", "eV": {"r²SCAN+rVV10": -1.01, "CCSD(T) on a cluster": -0.97, "HSE06-D3(BJ)": -0.94, "rev-vdW-DF2": -0.91, "RPBE": -0.57, "ωB97M-V on a cluster": -0.94}, "agreement": "The slab's 3 methods with dispersion agree on the sign, and span 0.10 eV, or 10% of r²SCAN+rVV10's value. RPBE, without dispersion, has the same sign as r²SCAN+rVV10.", "zero_point_term_to_add_eV": {"r²SCAN+rVV10": 0.0}}, {"quantity": "desorption energy of what leaves", "definition": "The energy of the products apart less that of the path's end. It includes the surface's relaxation afterwards, and no barrier to it was searched for.", "eV": {"r²SCAN+rVV10": 0.18, "CCSD(T) on a cluster": 0.18, "HSE06-D3(BJ)": 0.19, "rev-vdW-DF2": 0.17, "RPBE": -0.09, "ωB97M-V on a cluster": 0.18}, "agreement": "The slab's 3 methods with dispersion agree on the sign, and span 0.02 eV, or 11% of r²SCAN+rVV10's value. RPBE, without dispersion, has the opposite sign to r²SCAN+rVV10.", "zero_point_term_to_add_eV": {"r²SCAN+rVV10": -0.03}}], "rate_constants": {"about": "log₁₀ of rates in s⁻¹ over one saddle at one site, by harmonic transition-state theory. Each takes its method's energies, and r²SCAN+rVV10's quantum vibrations of the atoms that the zero-point terms cover, with those under 50 cm⁻¹ raised to that. The spread is that of the methods with dispersion. It isn't the whole error, since tunnelling, other paths, anharmonic motion and the other atoms' entropy are left out. None is given where a barrier is too low for the theory, or from a molecule that the method binds by under 3kT. They haven't been checked against measurements, and aren't rates of growth or etching.", "tables": [{"of": "From the gas over the saddle. It's for a free site and an ideal gas at 1 Torr, and holds while adsorbed molecules mostly desorb again. None is given where they would mostly fill the site.", "rates": [{"celsius": 300, "log10_per_second": {"r²SCAN+rVV10": 1.0, "CCSD(T) on a cluster": -1.1, "HSE06-D3(BJ)": 0.3, "rev-vdW-DF2": 0.6, "RPBE": -2.8, "ωB97M-V on a cluster": -1.0}, "spread_in_decades": 2.1}, {"celsius": 400, "log10_per_second": {"r²SCAN+rVV10": 1.1, "CCSD(T) on a cluster": -0.8, "HSE06-D3(BJ)": 0.4, "rev-vdW-DF2": 0.7, "RPBE": -2.2, "ωB97M-V on a cluster": -0.7}, "spread_in_decades": 1.9}]}, {"of": "From the adsorbed complex over the saddle. The molecule can desorb instead, so this doesn't rank gases by how readily they react.", "rates": [{"celsius": 100, "log10_per_second": {"r²SCAN+rVV10": -4.6, "CCSD(T) on a cluster": -7.2, "HSE06-D3(BJ)": -5.5, "rev-vdW-DF2": -3.8, "RPBE": -4.4, "ωB97M-V on a cluster": -7.1}, "spread_in_decades": 3.4}, {"celsius": 200, "log10_per_second": {"r²SCAN+rVV10": -1.2, "CCSD(T) on a cluster": -3.2, "HSE06-D3(BJ)": -1.9, "rev-vdW-DF2": -0.5, "RPBE": -1.0, "ωB97M-V on a cluster": -3.1}, "spread_in_decades": 2.7}, {"celsius": 300, "log10_per_second": {"r²SCAN+rVV10": 1.1, "CCSD(T) on a cluster": -0.6, "HSE06-D3(BJ)": 0.5, "rev-vdW-DF2": 1.6, "RPBE": 1.2, "ωB97M-V on a cluster": -0.5}, "spread_in_decades": 2.2}, {"celsius": 400, "log10_per_second": {"r²SCAN+rVV10": 2.6, "CCSD(T) on a cluster": 1.2, "HSE06-D3(BJ)": 2.1, "rev-vdW-DF2": 3.1, "RPBE": 2.7, "ωB97M-V on a cluster": 1.3}, "spread_in_decades": 1.9}]}, {"of": "Backwards from the path's end over the saddle. The molecule can desorb instead, so this doesn't rank gases by how readily they react.", "rates": [{"celsius": 100, "log10_per_second": {"r²SCAN+rVV10": -2.3, "CCSD(T) on a cluster": -5.0, "HSE06-D3(BJ)": -2.4, "rev-vdW-DF2": -1.5, "RPBE": null, "ωB97M-V on a cluster": -4.5}, "spread_in_decades": 3.5}, {"celsius": 200, "log10_per_second": {"r²SCAN+rVV10": 0.4, "CCSD(T) on a cluster": -1.7, "HSE06-D3(BJ)": 0.3, "rev-vdW-DF2": 1.0, "RPBE": null, "ωB97M-V on a cluster": -1.3}, "spread_in_decades": 2.7}, {"celsius": 300, "log10_per_second": {"r²SCAN+rVV10": null, "CCSD(T) on a cluster": 0.4, "HSE06-D3(BJ)": 2.1, "rev-vdW-DF2": null, "RPBE": null, "ωB97M-V on a cluster": 0.8}}]}]}, "notes": ["Al112–C113 parted between intermediate 1 and the path's end, along a rough scan that rose by 0.05 eV at most and stayed below the highest saddle.", "Where two minima follow each other on the path, the saddle between them wasn't located. They can differ in conformation or in bonding.", "HSE06-D3(BJ)'s exact exchange is on VASP's coarser grid (PRECFOCK = Fast). "], "states": {"about": "All of these are r²SCAN+rVV10's, unless a key names another method. An atom's number is its place in the cell, and a bonded neighbour is any atom within about 1.3 times the sum of the covalent radii, which at a saddle can be a mere contact. Energies count from the surface before the step, with any arriving gas far away. An imaginary wavenumber is from DFT's curvature along a direction that the optimiser's model gave, so its size is roughly a lower limit. Stiff vibrations are the harmonic ones above 1300 cm⁻¹, of the atoms around the reacting bonds alone. A slab's gap and edges are those of the whole thin slab at its k-points, surface states and underside included, so they aren't the material's own. Where a molecule has no bound empty level, its LUMO is a state of its box. The dipole is the whole cell's, and is positive where its positive end is on top. Bader's charges are from VASP's smooth valence density, in basins that critic2 found, and in tests lay up to 0.23 e from those of our DFT code (about 6% of Si's, and 10% of H's). ", "in_order": [{"state": "the surface before the step", "is": "a minimum", "lengths_Å": {"H102–C113": 2.9, "O105–H102": 0.98, "Al112–C113": 1.93}, "stiff_vibrations_per_cm": [1439, 1440, 3009, 3088, 3090, 3502], "bonded_neighbours_Å": {"H102": "O105 0.98", "O105": "H102 0.98, Si81 1.69, Al112 1.95", "Al112": "O98 1.73, O105 1.95, C113 1.93, Cl117 2.15", "C113": "H114 1.09, H116 1.10, H115 1.10, Al112 1.93"}, "bader_charges_e": {"H102": 0.7, "O105": -1.54, "Al112": 2.4, "C113": -0.7}, "gap_eV": {"r²SCAN+rVV10": 5.51, "HSE06-D3(BJ)": 6.39}, "band_edges_from_the_vacuum_eV": {"r²SCAN+rVV10": {"highest_filled": -7.32, "lowest_empty": -1.82}, "HSE06-D3(BJ)": {"highest_filled": -7.99, "lowest_empty": -1.6}}, "dipole_e_Å": -0.3}, {"state": "the arriving gas", "is": "a molecule of N₂H₄", "lengths_Å": {"N118–H120": 1.02}, "stiff_vibrations_per_cm": [1328, 1666, 1680, 3418, 3430, 3524, 3530], "bonded_neighbours_Å": {"N118": "H121 1.01, H120 1.02, N119 1.43", "H120": "N118 1.02"}, "bader_charges_e": {"N118": -0.81, "H120": 0.4}, "homo_lumo_gap_eV": {"r²SCAN+rVV10": 5.76, "HSE06-D3(BJ)": 6.31}}, {"state": "the adsorbed complex", "is": "a minimum off the path, the lowest that was found with the gas whole, which may lie at another site", "energy_eV": -1.32, "lengths_Å": {"N118–H120": 1.02, "N118–Al112": 1.99, "N119–Al112": 2.9}, "bonded_neighbours_Å": {"Al112": "O98 1.72, C113 1.93, N118 1.99, Cl117 2.19", "N118": "H120 1.02, H121 1.03, N119 1.45, Al112 1.99", "N119": "H123 1.02, H122 1.02, N118 1.45", "H120": "N118 1.02"}, "bader_charges_e": {"Al112": 2.38, "N118": -1.02, "N119": -0.79, "H120": 0.45, "sum over the atoms from the gas": 0.03}, "gap_eV": {"r²SCAN+rVV10": 5.69, "HSE06-D3(BJ)": 6.53}, "dipole_e_Å": -0.01, "other_bonds_since_the_reactants": "O105–Al112 parted"}, {"state": "the path's start", "is": "a minimum", "energy_eV": -1.27, "lengths_Å": {"Al112–N118": 1.96, "H120–O105": 1.99, "H102–C113": 4.31, "N118–H120": 1.03, "O105–H102": 0.97, "Al112–C113": 1.94}, "other_bonds_since_the_reactants": "O105–Al112 parted"}, {"state": "the saddle", "is": "a saddle", "energy_eV": 0.01, "lengths_Å": {"Al112–N118": 1.92, "H120–O105": 1.71, "H102–C113": 1.26, "N118–H120": 1.05, "O105–H102": 1.42, "Al112–C113": 2.06}, "angles_deg": {"H120–N118–Al112": 100, "C113–Al112–N118": 108, "N118–H120–O105": 146, "H102–O105–H120": 85, "O105–H102–C113": 167, "Al112–C113–H102": 71}, "imaginary_wavenumber_per_cm": 548, "bonded_neighbours_Å": {"H102": "C113 1.26", "O105": "Si81 1.58", "Al112": "O98 1.69, N118 1.92, C113 2.06, Cl117 2.12", "C113": "H115 1.09, H116 1.10, H114 1.10, H102 1.26, Al112 2.06", "N118": "H121 1.03, H120 1.05, N119 1.46, Al112 1.92", "H120": "N118 1.05"}, "bader_charges_e": {"H102": 0.39, "O105": -1.51, "Al112": 2.42, "C113": -0.66, "N118": -1.12, "H120": 0.54}, "gap_eV": {"r²SCAN+rVV10": 5.47, "HSE06-D3(BJ)": 6.39}, "dipole_e_Å": 0.35, "other_bonds_since_the_reactants": "O105–Al112 parted"}, {"state": "intermediate 1", "is": "a minimum", "energy_eV": -0.25, "lengths_Å": {"Al112–N118": 1.81, "H120–O105": 1.02, "H102–C113": 1.1, "N118–H120": 1.66, "O105–H102": 2.36, "Al112–C113": 2.41}, "other_bonds_since_the_reactants": "O105–Al112 parted"}, {"state": "the path's end", "is": "a minimum", "energy_eV": -1.01, "lengths_Å": {"Al112–N118": 1.81, "H120–O105": 1.01, "H102–C113": 1.09, "N118–H120": 1.68, "O105–H102": 4.0, "Al112–C113": 4.5}, "bonded_neighbours_Å": {"H102": "C113 1.09", "O105": "H120 1.01, Si81 1.59", "Al112": "O98 1.70, O106 1.93, N118 1.81, Cl117 2.16", "C113": "H116 1.09, H115 1.09, H102 1.09, H114 1.09", "N118": "H121 1.01, N119 1.46, Al112 1.81", "H120": "O105 1.01"}, "bader_charges_e": {"H102": -0.03, "O105": -1.51, "Al112": 2.44, "C113": 0.07, "N118": -1.19, "H120": 0.66}, "gap_eV": {"r²SCAN+rVV10": 4.43, "HSE06-D3(BJ)": 5.39}, "dipole_e_Å": -0.18, "other_bonds_since_the_reactants": "O106–Al112 formed, and O105–Al112 parted"}, {"state": "the surface after the step", "is": "a minimum", "lengths_Å": {"Al112–N118": 1.82, "H120–O105": 1.01, "N118–H120": 1.69}, "stiff_vibrations_per_cm": [1301, 1385, 1669, 2796, 3406, 3497, 3502], "bonded_neighbours_Å": {"O105": "H120 1.01, Si81 1.59", "Al112": "O98 1.70, O106 1.93, N118 1.82, Cl117 2.16", "N118": "H121 1.01, N119 1.46, Al112 1.82", "H120": "O105 1.01"}, "bader_charges_e": {"O105": -1.5, "Al112": 2.44, "N118": -1.19, "H120": 0.66}, "gap_eV": {"r²SCAN+rVV10": 4.47, "HSE06-D3(BJ)": 5.43}, "band_edges_from_the_vacuum_eV": {"r²SCAN+rVV10": {"highest_filled": -6.27, "lowest_empty": -1.8}, "HSE06-D3(BJ)": {"highest_filled": -7.09, "lowest_empty": -1.65}}, "dipole_e_Å": -0.16, "other_bonds_since_the_reactants": "O106–Al112 formed, and O105–Al112 parted"}, {"state": "the leaving gas", "is": "a molecule of CH₄", "lengths_Å": {"H102–C113": 1.09}, "bonded_neighbours_Å": {"H102": "C113 1.09", "C113": "H102 1.09, H115 1.09, H114 1.09, H116 1.09"}, "bader_charges_e": {"H102": -0.07, "C113": 0.13}, "homo_lumo_gap_eV": {"r²SCAN+rVV10": 9.68, "HSE06-D3(BJ)": 10.15}}]}, "structures": {"about": "Positions in Å of the reacting groups and the atoms that hold them, with the vacuum along +z. The slab is periodic in its plane, so two bonded atoms may be printed a cell apart. The minima and saddles are r²SCAN+rVV10's.", "the path's start": "Si81 5.07 12.23 12.76; O98 1.21 11.23 13.84; H102 4.91 10.55 14.22; O105 4.88 11.51 14.21; O106 1.28 14.88 14.30; Al112 1.20 11.52 15.53; C113 1.47 10.06 16.77; H114 0.77 9.24 16.57; H115 1.31 10.34 17.82; H116 2.47 9.63 16.69; Cl117 -0.48 12.84 16.05; N118 2.67 12.79 15.74; N119 2.89 13.27 17.11; H120 3.57 12.41 15.41; H121 2.51 13.63 15.17; H122 2.96 12.43 17.68; H123 2.00 13.70 17.38", "the saddle": "Si81 5.04 12.28 12.86; O98 1.31 11.28 13.83; H102 3.93 10.74 14.93; O105 4.79 11.70 14.31; O106 1.15 14.86 14.26; Al112 2.03 11.36 15.36; C113 3.39 9.84 15.63; H114 2.48 9.26 15.43; H115 3.57 9.89 16.70; H116 4.15 9.18 15.19; Cl117 0.70 11.22 17.01; N118 2.94 13.03 15.65; N119 3.36 13.33 17.02; H120 3.81 12.86 15.08; H121 2.45 13.85 15.27; H122 4.24 12.85 17.15; H123 2.68 12.87 17.63", "the path's end": "Si81 5.06 12.26 12.85; O98 1.24 11.50 13.66; H102 2.61 8.44 15.21; O105 4.84 11.64 14.30; O106 1.16 14.52 14.13; Al112 1.32 12.73 14.83; C113 1.70 8.35 15.81; H114 0.97 9.09 15.49; H115 1.94 8.51 16.86; H116 1.28 7.35 15.68; Cl117 -0.48 12.87 16.01; N118 2.85 12.65 15.81; N119 2.88 11.53 16.74; H120 4.12 12.09 14.86; H121 3.24 13.45 16.30; H122 3.18 10.71 16.22; H123 1.94 11.33 17.09"}, "notes_on_the_results": {"doubts": ["Another proposed path, which might be lower, came to nothing in DFT. Its hardest step came after the ligand was freed."]}, "run_times": ["search for the lowest product with the learned potential PET-MAD and D3(BJ), 2 runs (122 to 123 atoms): 460 to 595 s each on 16 vCPUs (AMD EPYC).", "first guesses at the step's saddles with the learned potential PET-MAD and D3(BJ), 2 runs (122 to 123 atoms): 527 to 672 s each on 16 vCPUs (AMD EPYC).", "relaxations with a learned potential, and not DFT, 3 runs (117 to 123 atoms): 36 to 61 s each on one shared H100.", "checks of the proposed structures with the learned potential PET-MAD and D3(BJ), 3 runs (122 to 123 atoms): 39 to 2,807 s each on 8 vCPUs (AMD EPYC, Intel Xeon).", "search for the step's paths with the learned potential PET-MAD and D3(BJ) (123 atoms): 6,925 s on 16 vCPUs (AMD EPYC).", "searches for saddles and their ends with a learned potential, and not DFT, 3 runs (123 atoms): 44 to 399 s each on one shared H100.", "single points of a molecule or a capped cluster in HSE06-D3(BJ), ωB97M-V, r²SCAN+rVV10, in a triple-zeta basis, in PySCF, 7 runs (5 to 26 atoms): 12 to 300 s each on 8 vCPUs (AMD EPYC, Intel Xeon).", "CCSD(T) of a molecule or a capped cluster in a triple-zeta basis, with MP2 in a quadruple-zeta one, in PySCF, 5 runs (20 to 26 atoms): 541 to 2,281 s each on 16 vCPUs (AMD EPYC, Intel Xeon).", "CCSD(T) of a molecule or a capped cluster in a triple-zeta basis, with MP2 in a quadruple-zeta one, in PySCF, 2 runs (5 to 6 atoms): 9 to 12 s each on 8 vCPUs (AMD EPYC, Intel Xeon)."]}